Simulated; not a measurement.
{"formula": "AgF", "space_group": "Fm-3m", "property": "effective masses", "method": {"name": "HSE06 with spin–orbit coupling and without phonons, as the bare bands' conductivity masses, averaged over each edge's carriers at 300 K", "program": "dft", "known_error": "In our tests on 15 crystals without moments and with gaps over 1 eV, HSE06's electron masses were typically 10% from the measured ones, while holes' are less sure."}, "notes": ["The remaining notes are on the crystal's structure and ground state.", "A real form can lie above another if it is made at high pressure or temperature. DFT can also misrank two forms, as r²SCAN puts rutile above anatase, and hcp Co above bcc.", "r²SCAN puts Cu's and Ag's filled d levels too high, so such a compound's gap is typically 1 to 2 eV too narrow, and can close."], "caution": "Some of these results are doubtful; see the notes after them.", "structure": {"cell": {"a": 4.921}, "sites": [["Ag", "4a", 0, 0, 0], ["F", "4b", 0.5, 0.5, 0.5]], "relaxed_in": "r²SCAN", "starting_structure": "a measured one from the Crystallography Open Database"}, "values": {"electron_mass_mₑ": 0.43, "electron_density_of_states_mass_mₑ": 0.43, "effective_density_of_conduction_states_at_300_K_per_cm3": 7e+18, "hole_mass_mₑ": 1.6, "hole_density_of_states_mass_mₑ": 16, "effective_density_of_valence_states_at_300_K_per_cm3": 1.6e+21}, "ground_state": {"method": "r²SCAN", "program": "dft", "energy_above_hull_meV_per_atom": 20, "magnetic_order": "none"}, "notes_on_the_results": {"notes": ["Electrons at 300 K, from the DFT code's levels in HSE06, with spin–orbit coupling. The sums are on a k-mesh of 87,808 points, which is filled where there are carriers. HSE06's levels were found at 21 distinct points, and give a gap of 1.31 eV. The electrons lie in one valley at Γ.", "Over all their valleys, the conductivity mass is 0.43 mₑ in all directions. The density-of-states mass is 0.43 mₑ, and so the complexity factor is 1.0, which is that mass over the conductivity mass's harmonic mean in all three directions, both unrounded, to the power 3/2. Among the calculated states within 0.1 eV of the edge, the next band lies at least 15.53 eV higher at the same wavevector.", "By our limits, HSE06 was made self-consistent on a thinned k-mesh here. In our tests such a mesh left light masses up to 7% off where the direct gap was under 0.8 eV.", "Holes at 300 K, from the DFT code's levels in HSE06, with spin–orbit coupling. The sums are on a k-mesh of 16,384 points, which is filled where there are carriers. HSE06's levels were found at 215 distinct points, and give a gap of 1.31 eV. The holes lie in one valley that takes in L and the points equivalent to it. The valley that holds the edge is spread out in k, with states within 26 meV of the edge up to 0.64 Å⁻¹ from it.", "Over all their valleys, the conductivity mass is 1.60 mₑ in all directions. The density-of-states mass is 16.3 mₑ, and so the complexity factor is 32.5, which is that mass over the conductivity mass's harmonic mean in all three directions, both unrounded, to the power 3/2. Somewhere among the calculated states within 0.1 eV of the edge, the band meets the next.", "The remaining notes are on the crystal's structure and ground state.", "The crystal lies 20 meV per atom above another structure of this formula, one from our own calculations in space group P6_3/mmc."]}, "run_times": {"this_property": ["HSE06 single point with band energies (2 atoms, 8×8×8 k-mesh, bands at 1 k-point): 6 s on 16 vCPUs (AMD EPYC).", "r²SCAN single point with band energies, 2 runs (2 atoms, 6×6×6 k-mesh, bands at 35 k-points): 2 s each on 4 vCPUs.", "HSE06+SOC single point with band energies, 17 runs (2 atoms, 6×6×6 k-mesh): from 12 s (bands at 2 k-points) to 27 s (bands at 78 k-points) on 16 vCPUs (AMD EPYC), summing to 5.0 min.", "Together these used 83 vCPU-minutes."]}}